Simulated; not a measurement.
{"formula": "Ti2VZnC", "space_group": "P4/mmm", "property": "magnetic ground state among collinear orders", "method": {"name": "r²SCAN", "program": "dft", "known_error": "On metals of V to Ni other than oxides and halides in our tests, it told rightly whether a magnet has a net moment or is an antiferromagnet in 82 of 96, made strong magnets' net moments 14% too large on average, and gave moments to 13 of 22 that have no magnetic order. Its competing phases and elements may have used any of our builds. Put on one zero, their energies agreed within 0.13 meV per atom in nine of ten, but about one magnetic run in fifty ended in another state."}, "notes": ["The moments are spins alone, and a site's is that within a sphere whose radius is about 0.4 of its atom's shortest bond.", "Plain r²SCAN's moments in the antiferromagnetic metals that we tested were about right where the measured ones are large, but 1 to 2 μB too high where those are about 2 μB or less. Plain r²SCAN also gives moments, small or large, to many metals that have no magnetic order."], "caution": "Some of these results are doubtful; see the notes after them.", "structure": {"cell": {"a": 4.157, "c": 3.975}, "sites": [["Ti", "2e", 0, 0.5, 0.5], ["V", "1a", 0, 0, 0], ["Zn", "1c", 0.5, 0.5, 0], ["C", "1b", 0, 0, 0.5]], "relaxed_in": "r²SCAN", "starting_structure": "a calculated one from the Alexandria database"}, "values": {"magnetic_order": "antiferromagnetic", "kind_of_order_is_decided_in_this_method": true, "net_moment_μB_per_formula_unit": 0.0, "site_moments_μB": {"V": [1.02, -1.02]}, "list_of_orders": [{"order": "parallel spins", "energy_meV_per_magnetic_atom": 0}, {"order": "the ground state's order (spins opposed in all of the V–V pairs at 3.94 Å and 1/4 at 4.18 Å)", "energy_meV_per_magnetic_atom": 1.7}, {"order": "spins opposed in all of the V–V pairs at 3.94 Å and half at 4.18 Å", "energy_meV_per_magnetic_atom": 5.5}, {"order": "spins opposed in all of the V–V pairs at 3.94 Å and none at 4.18 Å (0.8 μB on V)", "energy_meV_per_magnetic_atom": 10.0}]}, "ground_state": {"method": "r²SCAN", "program": "dft", "energy_above_hull_meV_per_atom": 65}, "notes_on_the_results": {"notes": ["By their coarse meshes of k-points, the list's energies can be several meV off.", "Spins are opposed in all of the V–V pairs at 3.98 Å and in 1/4 at 4.16 Å. The spins form (102) layers 1.8 Å apart, two up and two down.", "This is the lowest state found from eight collinear starts. The list's distances and energies, per V, are from rougher runs with fewer k-points, on the structure relaxed from parallel spins. With the two compared states relaxed and with the full k-points, this state lies 5.6 meV per V below parallel spins. The list leaves out further states, from +26 up.", "In its magnetic order, a distortion shifts atoms by up to 0.01 Å, which is averaged out in the structure that is given."]}}